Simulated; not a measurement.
{"subject": "Segregation of Mo to the coincidence interface of Ir(111) with Si-terminated 3C-SiC(111)", "series": ["Guests at the coincidence interface of Ir(111) with Si-terminated 3C-SiC(111), in which the guest changes", "Mo at the interfaces of Ir (fcc), in which the other material or the faces that meet changes"], "method": "Plane-wave PAW r²SCAN, at a cutoff of 570 eV, with no spin–orbit coupling, zero-point energy or entropy. The periodic cell has 144 sites and one guest for every 0.77 nm² of the interface, 9.4 Å from its images. Its size is fixed, and its second interface, whose atoms are held, is 13.2 Å away across the Ir. The learned potential PET-MAD proposed forms at the interface from 19 starts. r²SCAN relaxed 4 of those forms, mostly the likeliest to be lowest. The perfect crystal, in a cell of 108 sites, was searched likewise. The starts had the guest both on sites and in holes, and an atom that it replaces goes to the perfect crystal. A guest beside a vacancy wasn't tried, and a large one may lie lower there. Nor was it tried on the sites of the SiC or inside that, where it may lie lower. Relaxations ran to 0.015 eV/Å, looser than the program's default, on 6 k-points with a Gaussian smearing of 0.25 eV. Each energy is a single point on 31 k-points, at a smearing of 0.15 eV, with a search for lower electronic states, extrapolated to no smearing. In those the program solves a few k-points and interpolates to the rest, which isn't its default, and the search's trials take a coarser mesh. The other cells' meshes are about as dense. The other methods are such single points on r²SCAN's lowest structures, scaled to their own volume of Ir: PBEsol (390 eV, lengths × 0.9959) and RPBE (390 eV, lengths × 1.011). Neighbours are an element's atoms up to 1.25 times as far as its nearest. A segregation energy is a form's energy less that of the guest's lowest form in the perfect crystal, so a negative one means that the interface binds it. Whether the guest would dissolve or precipitate isn't tested.", "known_errors": "In our tests on 6 cases at interfaces, twice the area moved the lowest segregation energy by 0.04 eV on average (8% of the mean size, and at most 0.11 eV), and the change in the work of separation by 0.07 eV on average (8% of the mean size, and at most 0.18 eV). Harder searches on other potentials found a form over 0.05 eV lower, in the bulk or at the interface, in none of 20 random cases, and on the faces in 4 of 20. None of those tests had a compound wire or SiO2. ", "lab_check": "Too few measurements could be compared to pass or fail our segregation energies at interfaces. Against the only one, a loosely measured enthalpy at Al's interface with Al₂O₃, r²SCAN bound the guest too weakly, by 57% of the measured size.", "clean_interface": {"method": "r²SCAN", "surface_cells_of_wire_and_partner": [4, 3], "angle_between_their_shortest_lattice_vectors_deg": 30.0, "wire_strain_percent": 0, "partner_principal_strains_percent": [1.9, 1.9], "wire_thickness_A": 13.2, "partner_thickness_A": 10.3, "wire_atoms_in_a_full_layer": 12, "wire_atoms_added_at_the_interface": 0, "wires_outer_layers": [{"atoms": 12, "spacing_from_the_partners_first_layer_A": 2.29}], "pairs_across_the_interface": {"Ir-C": {"shortest_A": 2.82}, "Ir-Si": {"shortest_A": 2.41, "within_3.02_A": {"pairs_per_nm2": 23.4, "mean_A": 2.69}}}, "work_of_separation_J_m2": 4.42, "work_of_parting_one_layer_within_the_wire_J_m2": 4.22, "found_by": "learned potentials' searches over translations and the number of the wire's atoms, with the lowest forms relaxed in r²SCAN. The orientation and termination were chosen, and the interface was kept sharp."}, "in_the_perfect_crystal": [{"form": "in place of Ir", "r²SCAN": {"site_without_the_guest": {"neighbours": "12 Ir at a mean 2.72 Å", "Voronoi_volume_A3": 14.2}, "guest_to_neighbours_A": {"Ir": [2.7, 2.7, 2.7, 2.7, 2.7, 2.7, 2.7, 2.7, 2.7, 2.7, 2.7, 2.7]}, "guest_Voronoi_volume_A3": 14.0, "largest_move_of_the_host_A": 0.03, "guest_Bader_charge_e": 1.23, "guest_Hirshfeld_moment_muB": 0.0}, "PBEsol": {"guest_Hirshfeld_moment_muB": 0.0}, "RPBE": {"guest_Hirshfeld_moment_muB": 0.0}}], "at_the_interface": [{"form": "in place of Ir, 3.4 Å from the plane (the tightest site)", "such_places_per_nm2": 11.72, "r²SCAN": {"site_without_the_guest": {"neighbours": "12 Ir at a mean 2.71 Å", "Voronoi_volume_A3": 14.2}, "guest_to_neighbours_A": {"Ir": [2.64, 2.66, 2.67, 2.69, 2.69, 2.71, 2.71, 2.72, 2.72, 2.72, 2.73, 2.74]}, "guest_Voronoi_volume_A3": 14.0, "largest_move_of_the_host_A": 0.03, "guest_Bader_charge_e": 1.24, "guest_Hirshfeld_moment_muB": 0.0, "segregation_energy_eV": -0.04}, "PBEsol": {"guest_Hirshfeld_moment_muB": 0.0}, "RPBE": {"guest_Hirshfeld_moment_muB": 0.0}}, {"form": "in place of Ir, 1.1 Å from the plane (the roomiest site)", "such_places_per_nm2": 3.91, "r²SCAN": {"site_without_the_guest": {"neighbours": "9 Ir at a mean 2.71 Å, 1 C at a mean 2.82 Å and 3 Si at a mean 2.97 Å", "Voronoi_volume_A3": 14.8}, "guest_to_neighbours_A": {"Ir": [2.66, 2.66, 2.67, 2.7, 2.7, 2.7, 2.77, 2.78, 2.78], "C": [2.69], "Si": [2.94, 2.94, 2.94]}, "guest_Voronoi_volume_A3": 14.6, "largest_move_of_the_host_A": 0.07, "guest_Bader_charge_e": 1.17, "guest_Hirshfeld_moment_muB": 0.0, "segregation_energy_eV": 0.09}}, {"form": "in place of Ir, 3.4 Å from the plane", "such_places_per_nm2": 3.91, "r²SCAN": {"site_without_the_guest": {"neighbours": "12 Ir at a mean 2.72 Å", "Voronoi_volume_A3": 14.2}, "guest_to_neighbours_A": {"Ir": [2.68, 2.69, 2.69, 2.69, 2.69, 2.69, 2.71, 2.71, 2.71, 2.75, 2.75, 2.75]}, "guest_Voronoi_volume_A3": 14.1, "largest_move_of_the_host_A": 0.03, "guest_Bader_charge_e": 1.22, "guest_Hirshfeld_moment_muB": 0.0, "segregation_energy_eV": 0.15}}, {"form": "in place of Ir, 1.1 Å from the plane", "such_places_per_nm2": 11.72, "r²SCAN": {"site_without_the_guest": {"neighbours": "1 Si at a mean 2.41 Å and 9 Ir at a mean 2.72 Å", "Voronoi_volume_A3": 14.8}, "guest_to_neighbours_A": {"Si": [2.6], "Ir": [2.61, 2.64, 2.65, 2.67, 2.69, 2.7, 2.74, 2.75, 2.75], "C": [3.43, 3.44, 3.94, 4.07]}, "guest_Voronoi_volume_A3": 14.8, "largest_move_of_the_host_A": 0.13, "guest_Bader_charge_e": 1.02, "guest_Hirshfeld_moment_muB": 0.0, "segregation_energy_eV": 1.29}}], "lowest_form": {"segregation_energy_eV": {"r²SCAN": -0.04, "PBEsol": -0.06, "RPBE": -0.05}, "agreement": "In PBEsol the interface binds the guest. In r²SCAN and RPBE the value is within 0.05 eV of zero. They span 0.02 eV, or 33% of the largest."}, "cohesion": {"method": "The cell is parted between its two materials by 13 Å of vacuum, with a dipole correction, and relaxed. The change in the work of separation is the guest's energy on the faces less that in its lowest form at the interface (Rice and Wang's measure), so a positive one strengthens it and a negative one embrittles it. This is ideal brittle parting, with no plasticity, and it matters only as far as the guest gathers there. r²SCAN relaxed 2 of the potential's forms on the faces. The two materials stay joined at the cell's second interface.", "lab_check": "This sort missed its lab check, of the sign of a guest's effect on adhesion. With the guest in the lowest form that counted on either face, r²SCAN (in some cases r²SCAN+rVV10) had the right sign in 12 of 13 cases where it lowers a measured adhesion, and in 6 of 11 where it raises one (3 of 11 before we found values on oxides' faces unsound, and stopped counting them). With the guest kept on the wire's face those were 9 of 13 and 9 of 11. Most of the measurements are loose, and a bare face can be far more reactive than a real one.", "doubts": ["Some of these results are doubtful; see the notes after them."], "with_the_guest_on_the_face_of_the_wire": {"form": "in place of Ir, 2.1 Å beneath the outermost plane of the face of Ir", "r²SCAN": {"site_without_the_guest": {"neighbours": "12 Ir at a mean 2.71 Å", "Voronoi_volume_A3": 14.0}, "guest_to_neighbours_A": {"Ir": [2.62, 2.62, 2.63, 2.69, 2.69, 2.69, 2.7, 2.7, 2.7, 2.75, 2.75, 2.76]}, "guest_Voronoi_volume_A3": 13.8, "largest_move_of_the_host_A": 0.03, "guest_Bader_charge_e": 1.28, "guest_Hirshfeld_moment_muB": 0.0, "change_in_work_function_eV": -0.06, "segregation_energy_eV": -0.35}, "PBEsol": {"guest_Hirshfeld_moment_muB": 0.0}, "RPBE": {"guest_Hirshfeld_moment_muB": 0.0}, "change_in_work_of_separation_eV_per_guest": {"r²SCAN": -0.3, "PBEsol": -0.25, "RPBE": -0.26}, "at_this_coverage": {"r²SCAN": {"J_m2": -0.06, "percent_of_the_clean_work": -1.4}}, "agreement": "The methods agree on the sign. In r²SCAN, PBEsol and RPBE it lowers the work of separation of the interface. They span 0.05 eV, or 17% of the largest."}, "with_the_guest_on_the_face_of_the_other_material": {"form": "added, 1.6 Å beyond the outermost plane of the face of SiC", "r²SCAN": {"guest_to_neighbours_A": {"C": [2.22], "Si": [2.4, 2.4, 2.43]}, "largest_move_of_the_host_A": 0.06, "guest_Bader_charge_e": 0.25, "guest_Hirshfeld_moment_muB": 1.45, "change_in_work_function_eV": -1.5, "segregation_energy_eV": 2.62}, "PBEsol": {"guest_Hirshfeld_moment_muB": 1.26}, "RPBE": {"guest_Hirshfeld_moment_muB": 1.37}, "change_in_work_of_separation_eV_per_guest": {"r²SCAN": 2.66, "PBEsol": 2.72, "RPBE": 2.41}, "at_this_coverage": {"r²SCAN": {"J_m2": 0.55, "percent_of_the_clean_work": 12.6}}, "agreement": "The methods agree on the sign. In r²SCAN, PBEsol and RPBE it raises the work of this parting, which isn't the easiest. They span 0.31 eV, or 11% of the largest."}, "notes_on_the_results": {"doubts": ["In r²SCAN, PBEsol and RPBE, on the faces, the cell without the guest is magnetic, and the guest can change its moments.", "The clean Ir parts more easily within itself, so this isn't where the joint would break, and its own atoms may also gain by staying on the other face."]}}, "structure": {"about": "The lowest form at the interface, relaxed in r²SCAN, in Å, from the guest outwards. The interface is normal to z.", "cell": [[8.156, 4.709, 0.0], [-8.156, 4.709, 0.0], [0.0, 0.0, 23.485]], "atoms": "Mo 0.00 0.00 0.00; Ir 0.01 1.53 2.15; Ir -1.33 -0.77 2.18; Ir -1.33 2.32 -0.05; Ir -2.69 -0.01 -0.06; Ir 1.36 2.33 -0.05; Ir -1.34 -2.35 -0.05; Ir 2.71 -0.01 -0.06; Ir 1.42 -0.85 2.16; Ir -1.33 0.77 -2.25; Ir 1.37 -2.35 -0.04; Ir 0.02 -1.58 -2.23; Ir 1.36 0.75 -2.26; Ir 2.68 1.55 2.17; Ir -0.04 -3.15 2.17; Ir -2.75 1.55 2.17; Ir -2.69 -1.58 -2.27; Ir 0.03 3.13 -2.27; Ir 2.74 -1.58 -2.27; Si -0.92 -0.07 4.45; Ir -1.31 3.87 2.17; Ir -4.05 -0.85 2.17; Ir -2.70 3.12 -2.23; Ir -4.07 2.34 -0.05; Ir 0.01 4.70 -0.06; Ir 4.10 2.33 -0.05; Ir 2.74 3.12 -2.23; Ir 4.12 -0.76 2.16; Ir -4.07 0.76 -2.27; Ir 0.01 1.55 -4.46; Ir 4.09 0.78 -2.28; Ir -1.35 -0.80 -4.49; Ir 1.37 -0.80 -4.49; Si 1.79 -1.52 4.46; Si 1.91 1.56 4.45; C 0.02 1.57 4.98; C 0.01 -1.58 5.16; Ir -5.42 0.00 -0.05; Ir 5.45 0.00 -0.05; Ir -2.71 1.56 -4.51; Ir 2.74 1.55 -4.51; Si -0.81 -3.15 4.45; Ir 0.02 -3.17 -4.52; Si -0.93 3.20 4.45; C -2.70 -0.01 5.16; C 2.73 -0.01 5.16; Si -3.53 1.56 4.45; Si -3.65 -1.51 4.45; Ir -5.42 1.55 2.16; Ir 5.45 1.54 2.15; Ir -1.34 3.91 -4.50; Ir -4.06 -0.79 -4.49; Ir 1.37 3.91 -4.50; Ir 4.09 -0.80 -4.49; Si 4.50 -0.08 4.45; C -2.70 3.13 5.16; C 2.74 3.13 5.16; Ir 0.01 0.00 -6.69; Si 0.02 1.56 6.96; Ir -6.76 -0.75 2.16; Si 0.01 -1.58 7.02; Ir -5.42 1.55 -4.46; Ir -6.79 0.78 -2.27; Ir -1.33 2.34 -6.69; Ir 1.37 2.33 -6.69; Ir 5.45 1.55 -4.47; Ir 6.81 0.76 -2.27; Ir -1.35 -2.38 -6.69; Ir 1.38 -2.37 -6.69; Ir -2.70 -0.01 -6.76; Ir 2.73 -0.01 -6.76; Si -2.70 -0.01 7.02; C -5.42 1.56 4.98; Si 2.73 -0.01 7.02; C 5.45 1.56 4.98; C 0.91 0.00 7.61; Si -6.37 -0.08 4.45; C -1.79 1.56 7.61; C -1.80 -1.59 7.61; Si -2.70 3.13 7.01; Si 2.73 3.13 7.01; Ir -4.07 2.33 -6.69; Ir 4.10 2.34 -6.69; Ir 0.01 4.69 -6.76; C 0.92 3.12 7.61; C 0.93 -3.15 7.61; Si 0.02 4.70 7.02; C 3.65 1.56 7.61; C 3.64 -1.59 7.61; Ir -5.43 0.00 -6.69; Ir 5.45 0.00 -6.69; C -4.52 -0.01 7.61; Si -5.42 1.56 6.96; Si 5.45 1.56 6.96; Ir 0.02 -1.58 -8.86; Ir -1.35 0.75 -8.91; Ir 1.39 0.78 -8.91; Ir -2.72 -1.57 -8.91; Ir 0.00 3.14 -8.91; Ir 2.72 -1.57 -8.91; Si 0.92 -0.01 9.50; C -8.14 -0.01 5.17; Ir -2.70 3.13 -8.86; Ir 2.73 3.13 -8.86; Si -1.79 1.56 9.50; Si -1.80 -1.59 9.50; Ir -4.04 0.77 -8.91; Ir -1.32 -3.93 -8.91; Ir 4.09 0.75 -8.91; C 6.35 0.00 7.61; Si 0.92 3.12 9.50; Si 0.93 -3.15 9.50; C -0.90 -0.01 10.12; Si 3.65 1.56 9.50; Si 3.64 -1.59 9.50; C 1.82 1.55 10.12; C 1.84 -1.58 10.12; Si -4.52 -0.01 9.50; C -0.88 3.13 10.12; C -0.89 -3.16 10.12; C -3.61 1.55 10.12; C -3.60 -1.58 10.12; C 0.02 1.56 -10.84; C 0.02 -1.58 -10.95; C 4.54 -0.01 10.12; C -2.70 -0.01 -10.87; C 2.73 -0.01 -10.87; Ir -6.79 0.75 -8.91; Si 6.35 -0.01 9.50; Si -0.88 -0.02 -11.47; C -2.70 3.13 -10.95; C 2.73 3.13 -10.95; Si 1.81 -1.58 -11.47; Si 1.83 1.57 -11.47; C 0.02 4.70 -10.87; Si -0.90 3.12 -11.47; Si -0.88 -3.14 -11.47; C -6.33 0.00 10.12; Si -3.60 1.57 -11.47; Si -3.62 -1.58 -11.47; C -5.42 1.56 -10.84; C 5.45 1.56 -10.84; Si 4.55 -0.03 -11.47; Si -6.32 -0.03 -11.47"}, "run_times": ["relaxations with the learned potential PET-MAD, which propose the guest's sites, 3 runs (108 to 144 atoms): 116 to 297 s each on 16 vCPUs (AMD EPYC).", "r²SCAN relaxation, 10 runs (108 to 144 atoms): 135 to 650 s each on 8 vCPUs (AMD EPYC, Intel Xeon).", "r²SCAN single point, with a search for lower electronic states, in the DFT code, 6 runs (108 to 144 atoms): 302 to 1,002 s each on 16 vCPUs (AMD EPYC, Intel Xeon, Intel Xeon 6975P-C).", "PBEsol stresses of the perfect crystal, for its lattice, in the DFT code (1 atoms): 5 s on 16 vCPUs (AMD EPYC).", "PBEsol single point, with a search for lower electronic states, in the DFT code, 2 runs (108 to 144 atoms): 103 to 576 s each on 16 vCPUs (Intel Xeon).", "PBEsol single point, with a search for lower electronic states, in the DFT code, 3 runs (108 to 144 atoms): 19 to 70 s each on one H200.", "RPBE stresses of the perfect crystal, for its lattice, in the DFT code (1 atoms): 5 s on 16 vCPUs (AMD EPYC).", "RPBE single point, with a search for lower electronic states, in the DFT code, 2 runs (108 to 144 atoms): 126 to 469 s each on 16 vCPUs (AMD EPYC, Intel Xeon Platinum 8488C).", "RPBE single point, with a search for lower electronic states, in the DFT code, 3 runs (108 to 144 atoms): 21 to 59 s each on one H200.", "r²SCAN single point, with a search for lower electronic states, in the DFT code, 2 runs (144 atoms): 50 to 105 s each on one H200.", "r²SCAN relaxation, 4 runs (144 to 145 atoms): 884 to 1,208 s each on 16 vCPUs (AMD EPYC, AMD EPYC 9755, Intel Xeon).", "r²SCAN single point, with a search for lower electronic states, in the DFT code, 3 runs (144 to 145 atoms): 115 to 125 s each on one H100.", "r²SCAN relaxation (145 atoms): 32 s on one H100.", "PBEsol single point, with a search for lower electronic states, in the DFT code, 2 runs (144 to 145 atoms): 47 to 69 s each on one H100.", "RPBE single point, with a search for lower electronic states, in the DFT code, 2 runs (144 to 145 atoms): 64 to 77 s each on one H100."]}